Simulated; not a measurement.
{"material": "amorphous SiO₂/largely crystalline HfO₂ with an oxide layer of 75% Zr and 25% Ca", "family": "dipole layers between amorphous silica and largely crystalline hafnia", "design": {"dopant": "Zr", "codopant": "Ca", "share": 25}, "added_cations_1e14_per_cm2": {"Ca": 1.81, "Zr": 5.44}, "method": "Learned potentials made this structure. NEP89 quenched the two films, and PET-MAD relaxed them, and then, with every mass set to 25 u, melted the middle of the stack at 5000 K, held it at 3200 K for 4.5 ps, cooled it to 1400 K in 9 ps and then to 100 K, and relaxed it. r²SCAN at 500 eV (PAW, Γ point, dipole correction) then relaxed it for up to 12 steps, towards 0.12 eV/Å. Atoms tagged 0 stayed where the potentials put them, and those tagged 2 moved as one body. The undoped stacks' and crystalline oxides' values were calculated beforehand in the DFT code, with the same PAW files. A threshold shift is the vacuum step of a blank, which is the same stack with a layer of HfO₂, less this stack's.", "check_against_measurements": "This method missed its check: for six elements, differences between mean shifts were 0.32 V off, where 0.25 was allowed and predicting no change gives 0.44. That supports a large change's direction, and not its size. The other quantities are unchecked. No measured shift was compared for Ca. No measured shift was compared for Zr.", "limits": "There is no silicon channel, gate metal or fixed charge, and the layer was put at the interface by hand. The potentials have no explicit long-range electrostatics. PET-MAD's energies favour large dipoles more than r²SCAN's do, so it probably exaggerates differences between layers. The slab's free faces can set its gap. The melt's height is fixed by an assumed volume for each oxide, which the added thickness mostly repeats.", "note": "This is one small glass. Its step scatters from glass to glass by 0.6 to 1.2 V, depending on the layer, so only the mean of many is a prediction. A state's shares are as the DFT code divides it among the atoms, and another division would give other shares.", "zero_of_the_shifts": "The blank only adds HfO₂ to HfO₂, which should shift nothing, yet its vacuum step lies 0.26 ± 0.05 V from that of the stack with no layer, for an unknown cause. So the zero of these shifts is unsure by about that much, and those from the blank were mostly more negative than the measured ones.", "threshold_shift_of_all_cells_V": {"mean": -0.308, "standard_error": 0.065, "cells": 126, "mean_from_the_stack_with_no_layer": -0.053}, "r2SCAN": {"vacuum_step_hafnia_less_silica_eV": -1.54, "slab_gap_eV": 3.892, "highest_filled_state_shares": {"Si": 0.0, "O": 0.94, "Hf": 0.06, "Zr": 0.0, "Ca": 0.0}, "lowest_empty_state_shares": {"Si": 0.01, "O": 0.32, "Hf": 0.03, "Zr": 0.64, "Ca": 0.01}, "threshold_shift_V": -0.244, "largest_force_left_eV_per_angstrom": 0.118, "dopants": {"Ca": {"effective_coordination_number": 5.41, "oxygen_bond_angstrom": 2.414, "share_of_its_oxygens_on_Si": 0.33, "share_of_its_oxygens_on_Hf": 0.58}, "Zr": {"effective_coordination_number": 4.59, "oxygen_bond_angstrom": 2.067, "share_of_its_oxygens_on_Si": 0.6, "share_of_its_oxygens_on_Hf": 0.4}}, "Si_O_Si_bridges": 40, "oxygens_on_one_Si": 17, "O_O_bonds": 0}, "structure_from_the_learned_potentials": {"cell_angstrom": [10.5, 10.5, 29.0], "elements": "Si Si Si O O Si O Si O O O O O Si O Si O Si O O O Si O O Si O O O O O Si Si Si O Si Si O Si O O O O Si O Si O O O O O Si Si O O O Si Si O O O Si O O Si O O O O O O O O O O Hf O Hf Hf Hf O O Hf O O O O O O Hf Hf O Hf Hf O O Hf Hf O O Hf Hf Hf O O O Hf O Hf O Hf Hf O O O O O Hf O O Hf O O O O O O O O O O Hf O O O O O Hf O O Hf O O O Hf O O Zr Ca O Zr O Zr O O Zr O O Zr O O O Ca O O O Zr", "tags": "0111111110000101010111011111001000110011111001111100000000010000100101112111222211211221122121221212212121112212111211221111212112112221212222211111111111111111111111", "positions_angstrom": [[6.223, 4.49, 6.487], [6.265, 4.708, 9.481], [10.405, 2.02, 11.091], [1.98, 3.959, 13.903], [4.944, 1.346, 14.918], [0.434, 6.211, 10.719], [0.644, 5.101, 9.522], [1.014, 10.317, 14.969], [9.638, 7.157, 10.565], [4.187, 0.811, 5.837], [7.568, 8.087, 5.938], [6.368, 3.982, 8.015], [7.666, 4.291, 5.739], [4.594, 5.539, 15.26], [9.73, 7.758, 7.42], [6.11, 3.085, 12.194], [4.166, 2.169, 8.031], [8.547, 10.15, 14.519], [9.373, 4.705, 7.674], [8.231, 1.101, 15.296], [7.042, 3.784, 13.364], [2.728, 0.669, 11.149], [4.89, 8.663, 6.292], [8.154, 8.89, 15.529], [7.765, 0.555, 11.693], [5.657, 7.626, 10.892], [3.597, 7.887, 9.114], [6.549, 1.522, 12.315], [3.679, 10.112, 8.13], [10.27, 10.38, 7.147], [7.357, 10.448, 9.344], [9.988, 9.17, 8.161], [6.169, 7.696, 6.747], [6.127, 0.39, 8.312], [5.088, 7.301, 9.432], [0.55, 4.248, 13.211], [9.416, 6.224, 5.39], [9.2, 7.764, 5.885], [9.827, 2.948, 9.891], [3.067, 0.999, 12.715], [7.701, 10.065, 13.16], [1.367, 1.393, 10.651], [2.192, 8.462, 9.77], [8.571, 9.499, 8.838], [10.389, 3.931, 8.686], [0.615, 9.634, 16.391], [7.673, 1.304, 10.11], [6.127, 3.624, 10.68], [1.705, 7.186, 10.618], [2.708, 5.711, 18.494], [9.216, 4.729, 6.044], [3.746, 9.859, 6.51], [6.428, 7.874, 8.371], [5.076, 3.48, 5.882], [2.205, 9.547, 5.97], [0.645, 10.102, 5.814], [0.906, 2.618, 6.144], [0.977, 9.071, 8.781], [0.717, 1.18, 5.342], [4.97, 5.689, 9.263], [3.995, 2.358, 6.411], [5.842, 6.102, 6.449], [2.51, 2.918, 6.019], [4.596, 0.791, 8.793], [4.136, 0.988, 10.332], [0.59, 2.769, 7.764], [10.373, 3.712, 5.468], [2.545, 9.575, 10.914], [10.183, 8.895, 5.119], [9.906, 6.34, 18.105], [4.589, 3.315, 12.705], [0.466, 5.513, 12.204], [9.792, 4.713, 22.059], [1.259, 3.244, 19.714], [8.094, 5.113, 18.061], [9.744, 8.876, 18.226], [1.043, 0.578, 22.352], [6.292, 8.487, 23.449], [2.788, 3.24, 23.451], [6.292, 9.96, 22.06], [4.616, 0.895, 20.173], [9.873, 2.085, 19.702], [6.291, 1.988, 21.866], [1.137, 8.62, 19.913], [4.642, 6.019, 20.194], [4.54, 1.944, 23.824], [1.042, 1.948, 23.824], [0.72, 3.918, 16.844], [6.184, 2.112, 19.6], [9.792, 3.242, 23.451], [2.793, 9.963, 22.066], [9.689, 7.615, 19.857], [6.289, 3.239, 23.451], [6.551, 3.957, 18.854], [1.042, 7.196, 23.825], [9.795, 8.491, 23.453], [6.429, 7.719, 16.372], [2.792, 1.991, 21.866], [8.055, 8.698, 20.272], [4.541, 0.577, 22.351], [4.539, 5.825, 22.345], [9.809, 7.825, 16.531], [6.295, 7.237, 21.862], [4.504, 8.516, 19.778], [8.038, 1.944, 23.822], [1.051, 9.986, 18.385], [2.382, 9.503, 14.58], [2.807, 1.916, 19.729], [8.043, 7.194, 23.818], [1.041, 5.83, 22.348], [6.433, 7.733, 19.764], [1.038, 4.391, 23.878], [8.005, 1.356, 20.043], [0.94, 0.742, 20.17], [9.871, 4.288, 14.376], [4.54, 4.385, 23.872], [0.877, 4.867, 18.633], [0.91, 6.113, 20.273], [9.798, 1.993, 21.868], [2.792, 8.489, 23.451], [4.153, 3.228, 19.066], [8.277, 6.414, 16.202], [6.115, 1.448, 17.643], [9.406, 3.876, 18.961], [8.04, 4.386, 23.874], [4.866, 8.747, 15.646], [9.794, 9.963, 22.064], [8.088, 6.134, 20.042], [0.926, 7.074, 15.751], [6.291, 4.71, 22.059], [2.804, 7.445, 19.709], [2.613, 8.481, 17.797], [4.543, 7.192, 23.818], [2.79, 7.24, 21.864], [9.802, 7.242, 21.865], [4.399, 6.285, 16.739], [8.04, 5.825, 22.347], [2.641, 0.734, 18.152], [2.788, 4.713, 22.063], [8.041, 0.575, 22.351], [4.544, 9.634, 23.876], [8.04, 9.635, 23.877], [1.044, 9.639, 23.881], [4.711, 5.075, 18.497], [4.595, 3.914, 15.495], [0.219, 2.93, 12.369], [6.506, 2.162, 15.872], [4.567, 10.001, 17.983], [10.206, 1.372, 17.816], [10.119, 2.575, 16.122], [6.425, 6.351, 18.074], [2.781, 7.781, 15.79], [10.135, 9.992, 14.147], [7.997, 3.666, 16.362], [7.992, 5.252, 14.316], [7.214, 9.635, 10.838], [6.489, 8.826, 17.973], [7.703, 7.305, 11.09], [6.105, 6.035, 14.904], [1.12, 1.444, 15.135], [3.468, 6.366, 14.467], [4.608, 9.948, 13.677], [9.4, 0.899, 11.733], [8.037, 6.586, 12.918], [7.464, 5.672, 9.993], [3.419, 2.614, 14.047]]}, "structure_after_r2SCAN": {"cell_angstrom": [10.5, 10.5, 29.0], "elements": "Si Si Si O O Si O Si O O O O O Si O Si O Si O O O Si O O Si O O O O O Si Si Si O Si Si O Si O O O O Si O Si O O O O O Si Si O O O Si Si O O O Si O O Si O O O O O O O O O O Hf O Hf Hf Hf O O Hf O O O O O O Hf Hf O Hf Hf O O Hf Hf O O Hf Hf Hf O O O Hf O Hf O Hf Hf O O O O O Hf O O Hf O O O O O O O O O O Hf O O O O O Hf O O Hf O O O Hf O O Zr Ca O Zr O Zr O O Zr O O Zr O O O Ca O O O Zr", "tags": "0111111110000101010111011111001000110011111001111100000000010000100101112111222211211221122121221212212121112212111211221111212112112221212222211111111111111111111111", "positions_angstrom": [[6.223, 4.49, 6.487], [6.288, 4.758, 9.446], [10.441, 2.086, 11.056], [2.038, 4.212, 13.878], [4.967, 1.526, 14.736], [0.457, 6.258, 10.602], [0.696, 5.117, 9.45], [1.122, 10.514, 14.648], [9.692, 7.233, 10.394], [4.187, 0.811, 5.837], [7.568, 8.087, 5.938], [6.368, 3.982, 8.015], [7.666, 4.291, 5.739], [4.652, 5.698, 14.999], [9.73, 7.758, 7.42], [6.023, 3.159, 12.171], [4.166, 2.169, 8.031], [8.662, 10.385, 14.31], [9.373, 4.705, 7.674], [8.361, 1.334, 15.058], [6.966, 3.729, 13.419], [2.681, 0.692, 11.08], [4.89, 8.663, 6.292], [8.305, 9.098, 15.278], [7.728, 0.697, 11.596], [5.686, 7.651, 10.866], [3.615, 7.906, 9.089], [6.412, 1.57, 12.167], [3.679, 10.112, 8.13], [10.27, 10.38, 7.147], [7.373, 10.494, 9.3], [9.988, 9.17, 8.161], [6.169, 7.696, 6.747], [6.127, 0.39, 8.312], [5.089, 7.317, 9.423], [0.653, 4.341, 13.072], [9.416, 6.224, 5.39], [9.2, 7.764, 5.885], [9.807, 3.029, 9.911], [3.013, 1.134, 12.603], [7.674, 10.235, 13.056], [1.28, 1.294, 10.515], [2.213, 8.482, 9.747], [8.571, 9.499, 8.838], [10.389, 3.931, 8.686], [0.654, 9.882, 16.064], [7.734, 1.376, 10.002], [6.194, 3.734, 10.691], [1.751, 7.198, 10.583], [2.794, 5.97, 18.162], [9.216, 4.729, 6.044], [3.746, 9.859, 6.51], [6.428, 7.874, 8.371], [5.076, 3.48, 5.882], [2.205, 9.547, 5.97], [0.645, 10.102, 5.814], [0.906, 2.618, 6.144], [0.977, 9.071, 8.781], [0.717, 1.18, 5.342], [4.97, 5.706, 9.26], [3.995, 2.358, 6.411], [5.842, 6.102, 6.449], [2.51, 2.918, 6.019], [4.596, 0.791, 8.793], [4.123, 1.004, 10.316], [0.59, 2.769, 7.764], [10.373, 3.712, 5.468], [2.568, 9.587, 10.894], [10.183, 8.895, 5.119], [9.995, 6.583, 17.775], [4.503, 3.423, 12.615], [0.42, 5.585, 12.087], [9.882, 5.019, 21.706], [1.35, 3.508, 19.388], [8.176, 5.358, 17.761], [9.848, 9.122, 17.892], [1.133, 0.884, 21.999], [6.382, 8.793, 23.096], [2.878, 3.546, 23.099], [6.382, 10.266, 21.707], [4.7, 1.173, 19.832], [9.971, 2.343, 19.372], [6.381, 2.294, 21.514], [1.242, 8.898, 19.567], [4.743, 6.31, 19.831], [4.63, 2.249, 23.472], [1.132, 2.254, 23.472], [0.837, 4.109, 16.55], [6.273, 2.375, 19.256], [9.881, 3.548, 23.099], [2.883, 10.269, 21.713], [9.779, 7.884, 19.509], [6.378, 3.545, 23.098], [6.636, 4.23, 18.563], [1.132, 7.502, 23.472], [9.885, 8.797, 23.1], [6.537, 7.936, 16.006], [2.882, 2.297, 21.513], [8.127, 8.953, 19.892], [4.631, 0.882, 21.998], [4.629, 6.131, 21.992], [9.935, 8.038, 16.215], [6.385, 7.543, 21.51], [4.59, 8.811, 19.407], [8.127, 2.25, 23.47], [1.146, 10.253, 18.038], [2.461, 9.671, 14.285], [2.903, 2.179, 19.375], [8.132, 7.5, 23.465], [1.131, 6.136, 21.996], [6.502, 7.992, 19.398], [1.128, 4.696, 23.525], [8.097, 1.624, 19.724], [1.048, 1.009, 19.832], [9.894, 4.28, 14.138], [4.63, 4.691, 23.52], [0.974, 5.124, 18.31], [0.99, 6.39, 19.925], [9.888, 2.299, 21.515], [2.882, 8.795, 23.098], [4.239, 3.496, 18.732], [8.4, 6.608, 15.852], [6.215, 1.72, 17.328], [9.502, 4.118, 18.62], [8.13, 4.692, 23.521], [5.017, 8.94, 15.215], [9.884, 10.269, 21.712], [8.176, 6.397, 19.705], [1.041, 7.293, 15.425], [6.381, 5.016, 21.706], [2.904, 7.733, 19.338], [2.714, 8.746, 17.423], [4.633, 7.498, 23.465], [2.88, 7.546, 21.512], [9.892, 7.548, 21.513], [4.454, 6.557, 16.419], [8.13, 6.131, 21.994], [2.73, 1.012, 17.786], [2.878, 5.019, 21.71], [8.131, 0.881, 21.999], [4.634, 9.939, 23.523], [8.13, 9.941, 23.524], [1.134, 9.945, 23.529], [4.798, 5.324, 18.148], [4.633, 4.101, 15.377], [0.566, 2.973, 12.236], [6.572, 2.427, 15.532], [4.661, 10.282, 17.563], [10.307, 1.572, 17.52], [10.214, 2.779, 15.848], [6.513, 6.591, 17.714], [2.911, 7.964, 15.418], [10.226, 10.23, 13.831], [8.068, 3.908, 16.09], [8.054, 5.333, 14.154], [7.164, 9.744, 10.788], [6.552, 9.058, 17.586], [7.749, 7.382, 10.91], [6.185, 6.145, 14.674], [1.287, 1.642, 14.855], [3.575, 6.516, 14.136], [4.9, 10.224, 13.311], [9.322, 1.151, 11.782], [8.077, 6.624, 12.708], [7.51, 5.735, 9.853], [3.327, 2.699, 13.983]]}, "run_times": ["melt and quench of 2 cells with the learned potential PET-MAD, 64 runs (166 atoms): 1,982 to 6,646 s each on 4 vCPUs (AMD EPYC, Intel Xeon).", "r²SCAN relaxation, 126 runs (166 atoms): 110 to 870 s each on 16 vCPUs (AMD EPYC, Intel Xeon).", "HSE06 single point, 4 runs (166 atoms): 451 to 991 s each on 16 vCPUs (AMD EPYC, Intel Xeon)."]}